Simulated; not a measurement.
{"property": "XPS core-level shifts at a defect", "host": "Hf₀.₅Zr₀.₅O₂ in hafnia's polar orthorhombic form, with Hf and Zr in alternate (001) planes", "formula": "HfZrO4", "space_group": "Pc", "defect": "N on a site of O next to Ta on a site of Hf", "symbol": "N_O–Ta_Hf(+2)", "charge": 2, "series": ["Core-level shifts of N in Hf₀.₅Zr₀.₅O₂ in hafnia's polar orthorhombic form, with Hf and Zr in alternate (001) planes", "Core-level shifts of Ta in Hf₀.₅Zr₀.₅O₂ in hafnia's polar orthorhombic form, with Hf and Zr in alternate (001) planes", "Core-level shifts of the host's atoms around a guest on a site of O next to Ta on a site of Hf in Hf₀.₅Zr₀.₅O₂ in hafnia's polar orthorhombic form, with Hf and Zr in alternate (001) planes"], "method": "Every value is calculated by DFT, and not measured, in the plane-wave PAW program VASP 6.6.1. The cell has 144 sites, on a lattice from r²SCAN in our DFT code, with one mean-value k-point, a cutoff of 410 eV and the PAW files Hf_sv_GW, N, O, Ta_pv and Zr_sv. The start is the lowest state of this charge in an earlier search of many sites, shapes and spins, in r²SCAN and HSE06. Its relaxation is in the meta-GGA r²SCAN, as a closed shell. That state's bonds, charges and core levels are used to choose at most three atoms, within 5.5 Å of the defect. On that structure, r²SCAN, the screened hybrid HSE06 and the GGA PBEsol give each one's binding energy as the difference of two total energies (ΔSCF), without and with a whole core hole. Its electron leaves the cell, the valence electrons relax, and the atoms and the other core electrons are held. The hole has no spin, and there is no spin–orbit coupling. Such an energy holds a constant of the PAW file, so only its shift is given, from a reference in the same supercell. Our own code aligns each cell with the perfect one by its far atoms' core levels, and takes out the potential of a charged defect's images, as Kumagai and Oba's point charges (Phys. Rev. B 89, 195205) in the crystal's calculated static permittivity. Bader charges are from critic2, with the smooth valence density summed in the whole density's basins, so they can differ from all-electron ones. The warm-ups start from neutral atoms' density, which in a charged cell draws a harmless warning from VASP's mixer (BRMIX).", "definitions": "A positive shift is to a higher binding energy. It's that between two peaks of one sample, with one Fermi level, in the limit of few defects. A defect that moves the Fermi level also moves all the peaks together, which isn't counted. A charged defect's own potential is counted, with no screening by free carriers or by a nearby defect of the other sign. The initial-state part is from the Kohn–Sham core level in the ground state, and the screening part is the rest, which is negative where the electrons screen the hole better than at the reference. The final state is the one that an SCF with a closed shell reached, and there are no satellites, widths or intensities. Few atoms lie beside a dilute defect, so a shift doesn't show that its peak could be seen. A small v is a vacancy.", "lab_check": "This method missed its lab check, whose mark was a mean miss of 25%. On 36 shifts of a host's atom with one or two known bonds changed, r²SCAN's mean miss was 0.63 eV, or 56% of the measured shifts' mean size (59% in HSE06 and 52% in PBEsol). Of the 34 that were measured at 0.3 eV or more, it gave 33 the right sign and 1 almost no shift, but it gave the smaller shift of Si–H in silicon the wrong sign. All are lines of O, C, Si, Ge or As, so no metal's line was checked, and none was measured at a lone defect in a bulk crystal. They are of the same bond at a surface, at an interface or in a film, where its strain, screening and charge differ. Our shift was too large in 13 of the 14 where our defect was charged (mostly O–H), and too small in 15 of the 22 where it was neutral. On 6 shifts between two forms of a guest, mostly in heavily doped or implanted samples, r²SCAN's mean miss was 2.55 eV (89%), with every sign right. Most of that miss is from two shifts in SiO₂ between forms of opposite charge, which it made about 2.5 times too large.", "known_error": "In our tests in r²SCAN, a cell about twice as large moved 35 shifts at 16 charged defects by a mean 0.02 eV (1.5% of their mean size) and at most 0.08, and 12 shifts at 6 neutral ones by a mean 0.04 eV (6%) and at most 0.15, at a deep defect in silicon. A cutoff of 600 eV with harder PAW files for the light elements moved 20 shifts by a mean 0.01 eV (0.7%). Like atoms' core levels in the perfect cells differ by up to 0.04 eV, and mostly by under 0.01, so a shift of under 0.1 eV means little. Searching 61 defects again, with three times the random moves, found a lower state at 7 of their 183 stable charges (4%).", "notes": ["In our test on one pair of gas molecules, the frozen core of this PAW file for Ta made the Ta 4f shift 16% larger than all-electron ΔSCF's in PySCF."], "lines": [{"line": "N 1s", "atom": "N1", "which": "the defect's own N", "neighbours_in_r²SCAN": "1 O at 1.55 Å, 1 Ta at 2.13 Å, 1 Hf at 2.18 Å and 1 Zr at 2.33 Å", "Bader_charge_in_r²SCAN_e": -0.93, "against": "the line of N_O(-1) in the same crystal", "shift_eV": {"r²SCAN": 3.16, "HSE06": 3.26, "PBEsol": 2.98}, "agreement_between_methods": "The three methods agree on the sign. They span 0.28 eV, or 9% of their mean size.", "parts_in_r²SCAN_eV": {"initial_state": 2.91, "screening": 0.25}, "alignment_and_images_included_in_r²SCAN_eV": 0.36, "reference_sites_in_r²SCAN": [{"neighbours": "2 Hf at 2.09 to 2.18 Å, 2 Zr at 2.10 to 2.17 Å and 4 O at 2.57 to 2.69 Å", "Bader_charge_e": -1.66}]}, {"line": "Ta 4f", "atom": "Ta2", "which": "the defect's own Ta", "neighbours_in_r²SCAN": "6 O at 1.97 to 2.10 Å and 1 N at 2.13 Å", "Bader_charge_in_r²SCAN_e": 2.88, "against": "the line of Ta_Hf(+1) in the same crystal", "shift_eV": {"r²SCAN": -0.05, "HSE06": -0.08, "PBEsol": -0.03}, "agreement_between_methods": "The three methods agree that it's within 0.1 eV of zero. They span 0.05 eV.", "parts_in_r²SCAN_eV": {"initial_state": -0.05, "screening": 0.0}, "alignment_and_images_included_in_r²SCAN_eV": 0.14, "reference_sites_in_r²SCAN": [{"neighbours": "7 O at 1.93 to 2.21 Å", "Bader_charge_e": 2.94}]}, {"line": "O 1s", "atom": "O3", "which": "the O whose bonds the defect changes most, or one of several such, which is on or near a site of its own, 1.5 Å from the nearest part of the defect", "neighbours_in_r²SCAN": "1 N at 1.55 Å, 1 Ta at 1.97 Å and 1 Zr at 2.23 Å", "Bader_charge_in_r²SCAN_e": -0.9, "against": "the line of O on the same kind of site in the perfect crystal", "shift_eV": {"r²SCAN": 2.43, "HSE06": 2.49, "PBEsol": 2.39}, "shift_from_the_mean_line_of_all_its_sites_eV": {"r²SCAN": 2.21, "HSE06": 2.24, "PBEsol": 2.16}, "agreement_between_methods": "The three methods agree on the sign. They span 0.10 eV, or 4% of their mean size.", "parts_in_r²SCAN_eV": {"initial_state": 2.61, "screening": -0.18}, "alignment_and_images_included_in_r²SCAN_eV": 0.23, "reference_sites_in_r²SCAN": [{"share": 0.25, "neighbours": "2 Hf at 2.12 to 2.24 Å and 2 Zr at 2.15 to 2.26 Å", "Bader_charge_e": -1.34, "shift_from_the_mean_eV": 0.21}, {"share": 0.25, "neighbours": "2 Hf at 2.13 to 2.25 Å and 2 Zr at 2.13 to 2.26 Å", "Bader_charge_e": -1.34, "shift_from_the_mean_eV": 0.23}, {"is_this_atom's": true, "share": 0.25, "neighbours": "2 Hf at 2.04 to 2.13 Å and 1 Zr at 2.17 Å", "Bader_charge_e": -1.32, "shift_from_the_mean_eV": -0.22}, {"share": 0.25, "neighbours": "2 Zr at 2.04 to 2.16 Å and 1 Hf at 2.13 Å", "Bader_charge_e": -1.32, "shift_from_the_mean_eV": -0.22}]}], "structure_in_r²SCAN": {"shape": "One N lies 0.33 Å from a 3-fold site of O, with 1 O at 1.55 Å, 1 Ta at 2.13 Å, 1 Hf at 2.18 Å and 1 Zr at 2.33 Å. One Ta lies on a 7-fold site of Hf, with 6 O at 1.97 to 2.10 Å and 1 N at 2.13 Å. Those two atoms are 2.13 Å apart. Of the host's other atoms, these have drawn apart: Hf–O from 2.14 to 3.13 Å. The site of O that holds N is of kind 3 of 4, which has 2 Hf at 2.04 to 2.13 Å and 1 Zr at 2.17 Å in the perfect crystal.", "largest_force_eV_per_Å": 0.03, "triplet_above_the_closed_shell_at_this_structure_and_k_point_eV": 3.3, "nearest_and_most_shifted_atoms": {"columns": "atom, x, y and z (Å from the defect's middle), Bader charge (e), and initial-state shift (eV; Hf 4f, N 1s, O 1s, Ta 4f and Zr 3d) from its own site in the perfect crystal, or for one of the defect's own atoms from its reference", "rows": ["N1 0.695 -0.696 -0.407 -0.93 +2.91", "Ta2 -0.695 0.696 0.407 +2.88 -0.05", "O3 -0.805 -1.047 -0.511 -0.90 +2.61", "O4 -2.053 1.484 1.622 -1.30 +0.69", "O5 0.304 1.836 -0.900 -1.29 +0.77", "O6 0.547 1.821 1.562 -1.30 +0.79", "O7 -2.241 1.328 -0.853 -1.32 +0.64", "O8 -0.269 -0.453 2.118 -1.29 +0.40", "Hf9 1.914 -2.359 0.314 +2.63 +0.14", "Zr10 1.562 0.413 -2.270 +2.65 +0.29", "O11 0.338 -3.321 -0.978 -1.33 +0.24", "O12 -0.155 -0.592 -3.062 -1.30 +0.19", "O13 3.504 -1.200 -0.434 -1.32 +0.42", "Zr14 -0.965 -2.311 -2.338 +2.67 +0.23", "O15 2.400 -1.282 2.100 -1.32 +0.28", "O16 2.906 1.409 -0.942 -1.34 +0.26", "O17 -2.788 -1.222 1.990 -1.32 +0.41", "O18 -2.303 -3.407 -0.933 -1.35 +0.45"]}, "references": {"N_O(-1)": "One N lies on a 4-fold site of O, with 2 Hf at 2.09 to 2.18 Å, 2 Zr at 2.10 to 2.17 Å and 4 O at 2.57 to 2.69 Å. The site of O that holds N is of kind 1 of 4, which has 2 Hf at 2.12 to 2.24 Å and 2 Zr at 2.15 to 2.26 Å in the perfect crystal.", "Ta_Hf(+1)": "One Ta lies on a 7-fold site of Hf, with 7 O at 1.93 to 2.21 Å."}, "primitive_cell_Å": ["0.0000 5.0511 0.0000", "-0.0077 0.0000 5.0781", "5.2654 0.0000 -0.0080"], "supercell_matrix": [[-2, 1, -1], [1, -2, -1], [-1, -2, 1]], "nearest_image_Å": 12.5}, "run_times": ["r²SCAN relaxation in VASP, with core levels and a triplet's single point, 3 runs (144 atoms): 1,055 to 1,362 s each on 16 vCPUs (AMD EPYC, Intel Xeon).", "r²SCAN relaxation of the perfect cell in VASP, with core levels (144 atoms): 748 s on 16 vCPUs (AMD EPYC).", "r²SCAN single point in VASP, and its Bader charges in critic2, 4 runs (144 atoms): 243 to 354 s each on 16 vCPUs (AMD EPYC).", "r²SCAN single points without a core hole and with each, in VASP, from a semilocal warm-up, 4 runs (144 atoms): 450 to 1,171 s each on 16 vCPUs (AMD EPYC).", "HSE06 single point without a core hole, in VASP, from a semilocal warm-up, 4 runs (144 atoms): 1,276 to 1,847 s each on 16 vCPUs (AMD EPYC, Intel Xeon).", "HSE06 single point with a core hole, in VASP, from a semilocal warm-up, 9 runs (144 atoms): 953 to 1,712 s each on 16 vCPUs (AMD EPYC, Intel Xeon).", "PBEsol single points without a core hole and with each, in VASP, from a semilocal warm-up, 4 runs (144 atoms): 316 to 459 s each on 16 vCPUs (AMD EPYC, Intel Xeon).", "PBEsol single point without a core hole, in VASP, from a semilocal warm-up (144 atoms): 122 s on 16 vCPUs (AMD EPYC)."]}